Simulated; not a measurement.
{"formula": "La6Pd2C", "space_group": "P2_1/c", "property": "plasma frequency and Fermi velocity", "method": {"name": "r²SCAN", "program": "The DFT code and BoltzTraP2 26.3.1", "known_error": "In our tests on 28 metals, its plasma frequencies missed the measured ones by 13% in the median and were mostly too high, most of all in the magnets Fe and FeSn, at 1.7 and 2.6 times the measured."}, "notes": ["BoltzTraP2 interpolated the bands from 4286 irreducible k-points. The sums over the Fermi surface are at 300 K, without spin–orbit coupling. The plasma frequency is Drude's, unscreened. All electrons are taken to have one mean free path λ, which isn't calculated. Correlations that make electrons heavier are left out.", "These are the figures of the magnetic order that is given, and can change much with that order."], "caution": "The crystal's structure or ground state is in some doubt; see the notes after the results.", "values": {"plasma_frequency_eV": 1.63, "rms_fermi_velocity_1e5_m_per_s": 1.81, "resistivity_times_mean_free_path_1e-16_ohm_m2": 36.4, "lowest_plasma_frequency_eV": 1.53, "highest_plasma_frequency_eV": 1.7, "resistivity_times_mean_free_path_along_best_axis_1e-16_ohm_m2": 32.6, "resistivity_times_mean_free_path_along_worst_axis_1e-16_ohm_m2": 40.4}, "structure": {"cell": {"a": 6.852, "b": 7.436, "c": 12.363, "beta": 123.08}, "sites": [["La", "4e", 0.1122, 0.0378, 0.2366], ["La", "4e", 0.2271, 0.6907, 0.0584], ["La", "4e", 0.3749, 0.1712, 0.062], ["Pd", "4e", 0.3067, 0.1029, 0.753], ["C", "2a", 0, 0, 0]], "relaxed_in": "r²SCAN", "starting_structure": "a calculated one from the Alexandria database"}, "ground_state": {"method": "r²SCAN", "program": "dft", "energy_above_hull_meV_per_atom": 21, "magnetic_order": "antiferromagnetic"}, "notes_on_the_results": {"notes": ["The plasma frequency is 1.70 eV along b, 1.64 along a and 1.53 normal to the ab plane, with a root mean square of 1.63. On their own k-mesh, these sums have 0.91 states per eV and atom at the Fermi level.", "The resistivity times λ is 32.6 × 10⁻¹⁶ Ω m² along b, 37.1 at 7° from a and 40.4 at 7° from the normal to the ab plane, with a harmonic mean of 36.4.", "The remaining notes are on the crystal's structure and ground state.", "Only some starts reach its moments, and DFT often gives such a metal moments that the real one lacks, so this one's may not be real."]}, "run_times": {"this_property": ["r²SCAN single point with band energies, 22 runs (18 atoms, 180 k-points, spin-polarised): from 4.2 min (bands at 76 k-points) to 12 min (bands at 379 k-points) on 16 vCPUs, summing to 2.1 h.", "BoltzTraP2, band interpolation and Boltzmann transport, 4 runs (18 atoms): from 4 s (24 bands, 76 irreducible k-points) to 17 s (24 bands, 1,514 irreducible k-points) on 4 vCPUs (AMD EPYC), summing to 31 s.", "BoltzTraP2, band interpolation and Boltzmann transport (18 atoms, 24 bands, 4,286 irreducible k-points): 2.0 min on 32 vCPUs (AMD EPYC).", "Together these used 35 vCPU-hours."]}}